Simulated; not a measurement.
{"formula": "PbMn3(PO4)3", "space_group": "Imma", "property": "Bader charges", "method": {"name": "r²SCAN+U (U = 1.7 eV on Mn), with Bader's analysis of the density", "program": "our DFT code", "known_error": "In our tests on over 100 crystals, our DFT code's and VASP's mean charges of an element differed by 0.01 e in the median, and by about 0.3 e at most, in perchlorates, where our DFT code's match a calculation with all the electrons."}, "notes": ["Sites are numbered by element in the order of the structure's list, and are given only where an element's atoms differ by 0.05 e or more.", "A Bader charge is not an oxidation state: in a salt it's usually smaller, and in an alloy it also counts how the atoms share the space.", "Our own script averages the atoms' charges, and gives any maximum of the density on a bond between two like atoms of a non-metal or metalloid to those atoms.", "The values leave out spin–orbit coupling.", "The remaining notes are on the crystal's structure and ground state.", "In our tests on oxides of divalent Mn or Ni, the gap in r²SCAN with a U was mostly too narrow, by up to 1.8 eV.", "r²SCAN+U can choose the wrong magnetic order, or give one to a crystal that really has none."], "caution": "The crystal's structure or ground state is in some doubt; see the notes after the results.", "structure": {"cell": {"a": 10.328, "b": 13.917, "c": 6.661}, "sites": [["Pb", "4e", 0, 0.25, 0.3864], ["Mn", "4a", 0, 0, 0], ["Mn", "8g", 0.25, 0.6325, 0.25], ["P", "4e", 0, 0.25, 0.908], ["P", "8g", 0.25, 0.073, 0.25], ["O", "8h", 0, 0.1602, 0.0403], ["O", "8i", 0.1181, 0.25, 0.7645], ["O", "16j", 0.1385, -0.0007, 0.1986], ["O", "16j", 0.2076, 0.1333, 0.4287]], "relaxed_in": "r²SCAN+U (U = 1.7 eV on Mn)", "starting_structure": "a measured one from the Crystallography Open Database"}, "values": {"mean_charges_e": {"Pb": 1.55, "Mn": 1.72, "P": 3.86, "O": -1.52}, "charges_of_unlike_sites_e": {"Mn1": 1.92, "Mn2": 1.62, "O1": -1.55, "O2": -1.56, "O3": -1.47, "O4": -1.54}, "mean_basin_volumes_Å3": {"Pb": 22.7, "Mn": 9.4, "P": 2.8, "O": 14.7}}, "ground_state": {"method": "r²SCAN+U", "program": "our DFT code", "energy_above_hull_meV_per_atom": 0, "magnetic_order": "antiferromagnetic"}, "notes_on_the_results": {"notes": ["The remaining notes are on the crystal's structure and ground state.", "The ground state's band edges weren't searched for again with spin–orbit coupling, so its gap with that may be too wide."]}, "run_times": {"this_property": ["Our DFT code, r²SCAN+U single point with Bader charges (76 atoms, 48 k-points, spin-polarised): 3.8 min on 16 vCPUs (AMD EPYC)."]}}